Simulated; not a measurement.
{"formula": "Ru", "space_group": "P6_3/mmc", "property": "relaxed structure and ground state", "method": {"name": "r²SCAN", "program": "VASP 6.6.1", "in_general": "The crystal is relaxed with density functional theory in VASP, a plane-wave PAW code, using r²SCAN, a meta-GGA functional, with spin. DFT starts from a learned potential's guess (PET-MAD or PET-OMat) where that lies near the starting structure, and from the starting structure too where the guess goes far. A few collinear magnetic orders are tried wherever a moment survives, and the relaxation keeps the starting symmetry unless such an order lowers it. All this is at 0 K, for perfectly ordered crystals, without zero-point energy, spin–orbit coupling, a Hubbard U or long-range dispersion forces. VASP gives the energies, forces and stresses, and our own optimiser moves the atoms and the cell, with the stress corrected for the finite cutoff."}, "structure": {"cell": {"a": 2.704, "c": 4.26}, "sites": [["Ru", "2c", "1/3", "2/3", 0.25]], "relaxed_in": "r²SCAN", "starting_structure": "a measured one from the Crystallography Open Database", "before_relaxation": {"space_group": "P6_3/mmc", "cell": {"a": 2.706, "c": 4.282}, "sites": [["Ru", "2c", "1/3", "2/3", 0.25]]}}, "values": {"volume_Å3_per_atom": 13.49, "density_g_per_cm3": 12.44, "formation_energy_eV_per_atom": 0.001, "cohesive_energy_eV_per_atom": 6.29, "band_gap_eV": 0.0, "magnetic_order": "none"}, "measured": ["Measured at an unlisted temperature: a = 2.706 Å and c = 4.282 Å (Zapiski Vserossijskogo Mineralogicheskogo Obshchestva 127, 41, 1998; COD 9017842). The relaxed volume is 0.7% smaller."], "notes_on_the_results": {"notes": ["Relaxed Ru: space group P6_3/mmc, 2 atoms in the primitive cell, 13.49 Å³ per atom, 12.44 g/cm³", "Neighbours: Ru has 12 Ru (6 at 2.64 and 6 at 2.70 Å) [anticuboctahedron].", "Formation energy: 0.001 eV per atom, from hcp Ru (space group P6_3/mmc).", "Magnetism: no moments. No lower state came from starting with parallel or opposed spins. The first, coarse run had moments, which died in the relaxation.", "Band gap (r²SCAN): none, so it is a metal. The density of states at the Fermi level, averaged over about 0.1 eV, is 0.77 per eV per atom."]}, "run_times": {"this_calculation": ["VASP, r²SCAN single point, 6 runs (light settings): from 17 s (2 atoms, 1,764 k-points) to 3.9 min (4 atoms, 882 k-points, spin-polarised) on 4 vCPUs, summing to 10 min.", "The learned potential PET-OMat, finite-difference Hessian to precondition DFT's relaxation, 3 runs (2 atoms): 9 to 10 s each on 4 vCPUs (AMD EPYC), summing to 29 s.", "VASP, r²SCAN relaxation, 3 runs (2 atoms, 2 steps): from 55 s to 75 s (both of those: 2,250 k-points, spin-polarised) on 16 vCPUs, summing to 3.1 min.", "VASP, r²SCAN single point with band energies (2 atoms, 2,025 k-points, bands at 304 k-points): 47 s on 4 vCPUs (Intel Xeon).", "Together these used 95 vCPU-minutes."]}}